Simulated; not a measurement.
{"title": "Further dissociation, on bare Ir(111): first WF₆ dissociates at its bond to F; and in this step the fragment gives F to the face", "sort": "further dissociation", "process": "Steps of this sort occur in chemical vapour and atomic layer deposition. These molecules and this surface are one of many combinations that were calculated for comparison, and need not be a working process.", "equation": "WF₅* → WF₄* + F*", "notation": "A star marks what is bound to the surface.", "surface": "bare Ir(111), carrying the product of WF₆ → WF₅* + F*. Its W atom is bonded to three Ir of the face's own", "molecules": ["WF₆, tungsten hexafluoride"], "series": [{"series": "on several surfaces: first WF₆ dissociates at its bond to F; and in this step the fragment gives F to the face", "what_changes": "the surface", "here": "bare Ir(111)"}, {"series": "on bare Ir(111): first WL₆ dissociates at its bond to L; and in this step the fragment gives L to the face", "what_changes": "the ligand L", "here": "F"}, {"series": "on bare Ir(111): WF₆ loses one F after another, the first as it arrives from the gas", "what_changes": "the number of ligands already lost", "here": 1}], "method": {"slab": "The slab was cut from the bulk crystal, with 4 atomic layers. The lowest 2 are held at the bulk's places. The cell has r²SCAN+rVV10's own lattice constants. For this record DFT relaxed all but the 32 held atoms of the slab's 71 (Ir₆₄WF₆), in a periodic cell of 10.84 by 10.84 Å at 120° (1.02 nm²) that is 25 Å high.", "dft": "Plane-wave PAW DFT in our DFT code, with a cutoff of 570 eV (around which the plane waves fade out), a 3×3 mesh of k-points shifted from Γ by 0.5 and 0.5 of a step, Gaussian smearing of 0.2 eV and a dipole correction. Structures were converged on r²SCAN+rVV10's own forces, to 0.03 eV/Å unless a doubt says otherwise, by our optimiser, in which a learned potential only chooses the next point. Each energy is then a single point with a search for lower electronic states, magnetic ones included. The values in rev-vdW-DF2 and RPBE are such single points on r²SCAN+rVV10's structures, and not those methods' own minima or saddles. RPBE has no dispersion term, so can put a state that dispersion binds, as it does a large adsorbed molecule, far too high.", "search": "Paths were searched with the potential PET-MAD (PET-MAD-S 1.6, learned from r²SCAN without spin), with D3(BJ) added. From 12 choices of reacting atoms it relaxed 224 poses with the bonds half made, tried to climb from 32 of them to saddles, and drove the bonds from 20 other starts, and found 45 paths, repeats included. The choices were of these sorts: towards an Ir atom bonded to nine Ir and one W; towards an Ir atom bonded to one F, nine Ir and one W; towards an Ir atom bonded to nine Ir. A second learned potential made 167 further searches for saddles. 10 of the lowest paths were then tried in DFT. The record gives one that runs downhill from the gas if there is one, and otherwise the lowest, preferring those without side reactions. Each saddle has a negative curvature in DFT, and was followed down on both sides. A lower path, or another reaction altogether, may exist.", "zero_point_terms": "They are harmonic, from the vibrations of 8 atoms at and around the reacting bonds, with all the others held. Each is for r²SCAN+rVV10's own states, and needn't suit a method whose value is between others.", "warnings": "The optimiser's points go through the program's interface for dynamics, which can warn of a trajectory's energy whenever the search jumps to an unrelated structure. A real change of electronic state at a given structure shows against its single point, and is then listed as a doubt."}, "known_errors": ["This sort of step hasn't been checked against measurements. Where 17 of our saddles' energies from the gas were set against experiments, mostly for small molecules on silicon and metals, r²SCAN+rVV10 was off by 0.38 eV on average (70% of their mean size), and too low in 16. On the same structures the error was 0.30 eV (55%) in rev-vdW-DF2, 0.28 eV (51%) in RPBE.", "In 97 random steps of this kind, searched with one potential, a second search with twice the tries found a path more than 0.1 eV lower, or one with no barrier, in 16, where barriers averaged 0.9 eV. Three slower ones hadn't ended, and neither search can find a mechanism that wasn't among its routes.", "On our structures, mostly of non-metals, VASP's single points repeated 133 of r²SCAN+rVV10's barriers to 0.008 eV on average (1% of their mean size), and 159 reaction energies to 0.012 eV (1%). A finer k-mesh moved such values by under 0.01 eV on average (under 1%), and by 0.17 eV at most.", "Energies are electronic ones, extrapolated to no smearing, with no zero-point, thermal or entropy terms and no spin–orbit coupling. They hold for this slab and coverage, and the slab's size wasn't varied for this case."], "reacting_bonds": {"site_and_mechanism": "towards an Ir atom bonded to one F, nine Ir and one W", "bonds_to_break": ["W65–F70"]}, "outcome": "One saddle was found on the path.", "values": [{"quantity": "barrier", "definition": "The energy of the saddle less that of the path's start.", "eV": {"r²SCAN+rVV10": 0.25, "rev-vdW-DF2": 0.19, "RPBE": 0.07}, "agreement": "The slab's 2 methods with dispersion span 0.06 eV, or 24% of r²SCAN+rVV10's value.", "zero_point_term_to_add_eV": {"r²SCAN+rVV10": 0.0}}, {"quantity": "reverse barrier", "definition": "The energy of the saddle less that of the path's end.", "eV": {"r²SCAN+rVV10": 0.06, "rev-vdW-DF2": 0.07, "RPBE": 0.11}, "agreement": "The slab's 2 methods with dispersion span 0.01 eV.", "zero_point_term_to_add_eV": {"r²SCAN+rVV10": 0.0}}, {"quantity": "reaction energy", "definition": "The energy of the path's end less that of the surface before the step. It's negative where the step releases energy. The product is the minimum in which this path ends, and may not be the lowest.", "eV": {"r²SCAN+rVV10": 0.13, "rev-vdW-DF2": 0.08, "RPBE": -0.06}, "agreement": "The slab's 2 methods with dispersion agree on the sign, and span 0.05 eV, or 38% of r²SCAN+rVV10's value. RPBE, without dispersion, has the opposite sign to r²SCAN+rVV10.", "zero_point_term_to_add_eV": {"r²SCAN+rVV10": 0.01}}], "rate_constants": {"about": "log₁₀ of rates in s⁻¹ over one saddle at one site, by harmonic transition-state theory. Each takes its method's energies, and r²SCAN+rVV10's quantum vibrations of the atoms that the zero-point terms cover, with those under 50 cm⁻¹ raised to that. The spread is that of the methods with dispersion. It isn't the whole error, since tunnelling, other paths, anharmonic motion and the other atoms' entropy are left out. None is given where a barrier is too low for the theory, or from a molecule that the method binds by under 3kT. They haven't been checked against measurements, and aren't rates of growth or etching.", "tables": [{"of": "From the path's start over the saddle.", "rates": [{"celsius": 100, "log10_per_second": {"r²SCAN+rVV10": 9.1, "rev-vdW-DF2": 9.9, "RPBE": 11.5}, "spread_in_decades": 0.8}, {"celsius": 200, "log10_per_second": {"r²SCAN+rVV10": 9.8, "rev-vdW-DF2": 10.4, "RPBE": 11.7}, "spread_in_decades": 0.6}, {"celsius": 300, "log10_per_second": {"r²SCAN+rVV10": 10.3, "rev-vdW-DF2": 10.8, "RPBE": 11.8}, "spread_in_decades": 0.5}, {"celsius": 400, "log10_per_second": {"r²SCAN+rVV10": 10.6, "rev-vdW-DF2": 11.0, "RPBE": 11.9}, "spread_in_decades": 0.4}]}, {"of": "Backwards from the path's end over the saddle.", "rates": [{"celsius": 100, "log10_per_second": {"r²SCAN+rVV10": 11.4, "rev-vdW-DF2": 11.3, "RPBE": 10.7}, "spread_in_decades": 0.1}, {"celsius": 200, "log10_per_second": {"r²SCAN+rVV10": 11.6, "rev-vdW-DF2": 11.5, "RPBE": 11.1}, "spread_in_decades": 0.1}, {"celsius": 300, "log10_per_second": {"r²SCAN+rVV10": 11.7, "rev-vdW-DF2": 11.6, "RPBE": 11.3}, "spread_in_decades": 0.1}, {"celsius": 400, "log10_per_second": {"r²SCAN+rVV10": 11.8, "rev-vdW-DF2": 11.7, "RPBE": 11.4}, "spread_in_decades": 0.1}]}]}, "notes": ["A separate search over sites and conformers found no product of this equation alone that lies more than 0.05 eV below this path's."], "states": {"about": "All of these are r²SCAN+rVV10's, unless a key names another method. An atom's number is its place in the cell, and a bonded neighbour is any atom within about 1.3 times the sum of the covalent radii, which at a saddle can be a mere contact. Energies count from the surface before the step, with any arriving gas far away. An imaginary wavenumber is from DFT's curvature along a direction that the optimiser's model gave, so its size is a lower limit. A d band's centre is taken from 10 eV below the Fermi level to 5 eV above. The dipole is the whole cell's, and is positive where its positive end is on top.", "in_order": [{"state": "the surface before the step", "is": "a minimum", "energy_eV": 0.0, "lengths_Å": {"W65–F70": 1.98}, "bonded_neighbours_Å": {"W65": "F69 1.83, F68 1.83, F66 1.89, F71 1.98, F70 1.98, Ir49 2.39", "F70": "W65 1.98, Ir52 2.19"}, "bader_charges_e": {"W65": 2.94, "F70": -0.65}, "work_function_eV": 6.49, "d_band_centres_from_the_fermi_level_eV": {"W65": -1.68}, "dipole_e_Å": -0.48}, {"state": "the path's start", "is": "a minimum", "energy_eV": -0.05, "lengths_Å": {"W65–F70": 1.98}, "bonded_neighbours_Å": {"W65": "F69 1.83, F68 1.83, F66 1.89, F71 1.98, F70 1.98, Ir49 2.39", "F70": "W65 1.98, Ir53 2.20"}, "bader_charges_e": {"W65": 2.94, "F70": -0.66}, "work_function_eV": 6.47, "dipole_e_Å": -0.47, "other_bonds_since_the_reactants": "Ir52–F71 and Ir53–F70 formed, and Ir52–F70 and Ir64–F71 parted"}, {"state": "the saddle", "is": "a saddle", "energy_eV": 0.2, "lengths_Å": {"W65–F70": 2.62}, "imaginary_wavenumber_per_cm": 93, "bonded_neighbours_Å": {"W65": "F66 1.84, F68 1.84, F69 1.86, F71 1.87, Ir49 2.35", "F70": "Ir53 1.97"}, "bader_charges_e": {"W65": 2.78, "F70": -0.61}, "work_function_eV": 6.34, "dipole_e_Å": -0.39, "other_bonds_since_the_reactants": "Ir53–F70 formed, and Ir52–F70 and Ir64–F71 parted"}, {"state": "the path's end", "is": "a minimum", "energy_eV": 0.13, "lengths_Å": {"W65–F70": 3.19}, "bonded_neighbours_Å": {"W65": "F66 1.84, F68 1.84, F69 1.86, F71 1.86, Ir49 2.32", "F70": "Ir53 1.94"}, "bader_charges_e": {"W65": 2.74, "F70": -0.58}, "work_function_eV": 6.26, "dipole_e_Å": -0.34, "other_bonds_since_the_reactants": "Ir53–F70 formed, and Ir52–F70 and Ir64–F71 parted"}]}, "structures": {"about": "Positions in Å of the reacting groups and the atoms that hold them, with the vacuum along +z. The slab is periodic in its plane, so two bonded atoms may be printed a cell apart. The minima and saddles are r²SCAN+rVV10's.", "the path's start": "Ir49 0.00 6.26 12.83; Ir53 2.73 6.30 12.59; W65 0.49 5.97 15.15; F66 1.28 5.53 16.80; F68 0.21 7.68 15.73; F69 -1.12 5.33 15.73; F70 2.39 6.38 14.76; F71 1.10 4.12 14.76", "the saddle": "Ir49 -0.01 6.26 12.83; Ir53 2.70 6.28 12.60; W65 -0.02 6.20 15.17; F66 1.02 4.87 15.91; F68 0.91 7.57 15.97; F69 -1.45 7.32 15.54; F70 2.52 6.31 14.56; F71 -1.35 4.93 15.47", "the path's end": "Ir49 -0.02 6.26 12.85; Ir53 2.73 6.28 12.61; W65 -0.24 6.21 15.16; F66 0.95 4.97 15.81; F68 0.82 7.54 15.85; F69 -1.65 7.36 15.55; F70 2.88 6.38 14.54; F71 -1.52 4.89 15.50"}, "run_times": ["search for the lowest product with the learned potential PET-MAD and D3(BJ), 2 runs (71 atoms): 285 to 464 s each on 16 vCPUs (AMD EPYC).", "first guesses at the step's saddles with the learned potential PET-MAD and D3(BJ), 2 runs (71 atoms): 257 to 339 s each on 16 vCPUs (AMD EPYC, Intel Xeon).", "relaxations with a learned potential, and not DFT, 2 runs (71 atoms): 16 to 53 s each on one shared H100.", "checks of the proposed structures with the learned potential PET-MAD and D3(BJ), 3 runs (71 atoms): 11 to 105 s each on 8 vCPUs (AMD EPYC, Intel Xeon).", "r²SCAN+rVV10 relaxation in our DFT code, with the learned potential PET-MAD choosing the steps, 10 runs (64 to 71 atoms): 95 to 911 s each on 16 vCPUs (AMD EPYC, Intel Xeon).", "r²SCAN+rVV10 single point in our DFT code, with a search for lower electronic states, 13 runs (64 to 71 atoms): 545 to 3,183 s each on 16 vCPUs (AMD EPYC, Intel Xeon).", "r²SCAN+rVV10 relaxation of a molecule in our DFT code, with the learned potential PET-MAD choosing the steps (7 atoms): 19 s on 8 vCPUs (AMD EPYC).", "r²SCAN+rVV10 single point of a molecule in our DFT code, with a search for lower electronic states (7 atoms): 31 s on 8 vCPUs (AMD EPYC).", "search for the step's paths with the learned potential PET-MAD and D3(BJ) (71 atoms): 1,605 s on 16 vCPUs (AMD EPYC).", "searches for saddles and their ends with a learned potential, and not DFT, 3 runs (71 atoms): 16 to 303 s each on one shared H100.", "turning groups about their bonds, with no energies: 2 s on 4 vCPUs (AMD EPYC).", "r²SCAN+rVV10 search for saddles and their ends in our DFT code, with the learned potential PET-MAD choosing the steps (71 atoms): 10,608 s on 16 vCPUs (Intel Xeon 6975P-C).", "rev-vdW-DF2 single point in our DFT code, with a search for lower electronic states (71 atoms): 1,311 s on 16 vCPUs (Intel Xeon).", "RPBE single point in our DFT code, with a search for lower electronic states (71 atoms): 331 s on 16 vCPUs (AMD EPYC).", "rev-vdW-DF2 single points on 3 structures in our DFT code, with a search for lower electronic states (71 atoms): 1,375 s on 16 vCPUs (AMD EPYC).", "RPBE single points on 3 structures in our DFT code, with a search for lower electronic states (71 atoms): 1,065 s on 16 vCPUs (AMD EPYC).", "r²SCAN+rVV10 force constants by finite differences in our DFT code, 4 runs (71 atoms): 2,951 to 7,383 s each on 16 vCPUs (AMD EPYC, Intel Xeon)."]}